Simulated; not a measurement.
{"formula": "Sb2O3", "space_group": "Fd-3m", "property": "orbital make-up of the electronic states", "method": {"name": "r²SCAN+rVV10, with Löwdin's projections of the states", "program": "our DFT code", "known_error": "In our tests on 61 crystals, our DFT code and VASP agreed within 0.05 eV on a centre and 1 point on a share nine times in ten, but another choice of orbitals often changes a share by 10 to 60% of itself, and typically moves a centre by 0.1 eV, or by 0.3 for an early metal's d and 0.7 for a metal's p."}, "notes": ["Our DFT code projects the states on free atoms' orbitals, made orthogonal by Löwdin's method, and our own script averages over energy, so counts and shares are approximate.", "A shell's centre is the mean energy of the middle 80% of its filled states, over all its element's atoms, and its marks are the means around their 10% and 90% points. Its count includes its share of the bonds, so a formally empty shell has one too.", "What a shell has below the lowest energy that is counted, as in the 2s bands of N, O and F, is left out, so its count can be short.", "Energies are from the valence-band top, and states are counted down to −12 eV, or −17 for Sb 5s. A shell may have gaps between its marks, so its centre is a mean and needn't be a level. Weight in a distant band can pull a mark far out, and the centre too.", "The shares of the highest filled and the lowest empty state are means over any states that are degenerate with them. Those within 0.3 eV can differ, since a flatter band nearby can outweigh that state.", "The rest of the states lies in shells that aren't named, such as most elements' outer s, or in no orbital, as between the atoms.", "These states are calculated without spin–orbit coupling, which would split Sb 5p.", "The remaining notes are on the crystal's structure and ground state.", "In a crystal of molecules, the gap in r²SCAN+rVV10 was typically 35 to 45% narrower than by G₀W₀ in our tests."], "values": {"filled_shells": {"Sb 5s": {"electrons_per_atom": 1.5, "centre_eV": -5.56, "lower_mark_eV": -8.7, "upper_mark_eV": -0.2}, "Sb 5p": {"electrons_per_atom": 1.6, "centre_eV": -2.91, "lower_mark_eV": -5.3, "upper_mark_eV": -0.2}, "O 2p": {"electrons_per_atom": 5.0, "centre_eV": -2.59, "lower_mark_eV": -6.5, "upper_mark_eV": -0.6}}, "shares_within_0.3_eV_of_the_valence_band_top_percent": {"O 2p": 47, "Sb 5p": 27, "Sb 5s": 24, "the rest": 2}, "shares_within_0.3_eV_of_the_conduction_band_bottom_percent": {"Sb 5p": 57, "O 2p": 11, "Sb 5s": 4, "the rest": 29}, "shares_of_the_highest_filled_state_percent": {"O 2p": 51, "Sb 5s": 24, "Sb 5p": 22, "the rest": 3}, "shares_of_the_lowest_empty_state_percent": {"Sb 5p": 56, "O 2p": 10, "Sb 5s": 3, "the rest": 31}}, "structure": {"origin_choice": 2, "cell": {"a": 11.096}, "sites": [["Sb", "32e", 0.2409, 0.2409, 0.2409], ["O", "48f", 0.3123, 0.125, 0.125]], "relaxed_in": "r²SCAN+rVV10", "starting_structure": "a measured one from the Crystallography Open Database"}, "ground_state": {"method": "r²SCAN+rVV10", "program": "our DFT code", "energy_above_hull_meV_per_atom": 0, "magnetic_order": "none"}, "run_times": {"this_property": ["Our DFT code, r²SCAN+rVV10 single point with density of states (20 atoms, 4×4×4 k-mesh, 9×9×9 k-mesh for the density of states): 36 s on 16 vCPUs (Intel Xeon)."]}}